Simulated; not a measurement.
{"formula": "YBiNi2O6", "space_group": "R3", "property": "spontaneous polarisation and its reversal", "method": {"name": "r²SCAN+U (U = 2.4 eV on Ni), by the Berry phase along a path from a relaxed non-polar structure, at 0 K", "program": "The DFT code, with our own scripts for that structure, the path, the branch and the barrier", "known_error": "In our tests on 22 ferroelectric phases, the polarisation at 0 K was typically 28% from the one measured at finite temperature and usually too high, by half or more in all five with barriers under 5 meV per atom. At worst it was 6.6 times the measured one in SrBi₂Ta₂O₉ and 3.5 times in Sn₂P₂S₆, or 1.9 and 2.3 times other published values, which we took up only after seeing those misses. No measurement tests the barrier or the field."}, "notes": ["The polarisation is the change from the reference, a non-polar structure halfway to the reversed crystal, on the one branch that the Berry phase follows over 10 points of a path from there to the crystal, which are interpolated and not relaxed. It is the charge that this route carries, and one that moves other atoms, or turns whole molecules, can give another size or the opposite sign.", "The reference was relaxed with its symmetry held, and is given with its own axes, origin and order of sites.", "The shifts of the crystal's sites run from the reference to the crystal, and are measured from the mean of the O atoms.", "The ideal field comes from the path's steepest slope of the energy against the polarisation, with the whole crystal turning over at once. Real crystals switch at far lower fields, by moving the walls between domains, if they don't break down first.", "Of six far references that were found, DFT was given only the one that a learned potential, PET-OMat, chose after relaxing each itself. No value here is the potential's.", "References were sought only in the crystal's primitive cell. An antipolar order that needs a larger cell wasn't tried, and could lie far lower, even below the crystal.", "Where a cation has a lone pair, as Pb, Bi and Sn can, r²SCAN can greatly overstate the polar distortion, as it did in PbTiO₃ and Sn₂P₂S₆.", "The values leave out spin–orbit coupling.", "The remaining notes are on the crystal's structure and ground state.", "In our tests on oxides of divalent Mn or Ni, the gap in r²SCAN with a U was mostly too narrow, by up to 1.8 eV.", "r²SCAN+U can choose the wrong magnetic order, or give one to a crystal that really has none."], "caution": "Some of these results are doubtful; see the notes after them.", "structure": {"cell": {"a": 5.374, "c": 14.348}, "sites": [["Y", "3a", 0, 0, 0], ["Bi", "3a", 0, 0, 0.4895], ["Ni", "3a", 0, 0, 0.2853], ["Ni", "3a", 0, 0, 0.7881], ["O", "9b", 0.0151, 0.3148, 0.8824], ["O", "9b", 0.0247, 0.6285, 0.0532]], "relaxed_in": "r²SCAN+U (U = 2.4 eV on Ni)", "starting_structure": "a calculated one from the Alexandria database"}, "values": {"spontaneous_polarisation_μC_per_cm2": 87.4, "switching_barrier_upper_bound_meV_per_atom": 221, "polar_well_depth_upper_bound_meV_per_atom": 69.7, "ideal_switching_field_upper_bound_MV_per_cm": 115, "its_components_along_the_axes_μC_per_cm2": {"c": 87.4}, "quanta_between_branches_μC_per_cm2": {"c": 192}, "shifts_along_the_polarisation_Å": {"Y": 0.46, "Bi": 0.31, "Ni1": 0.1, "Ni2": 1.87, "O1": -0.15, "O2": 0.15}, "reference_band_gap_eV": 1.63, "reference_energy_above_the_crystal_meV_per_atom": 69.7, "reference_structure": {"space_group": "R-3", "cell": {"a": 5.418, "c": 15.104}, "sites": [["Y", "3a", 0, 0, 0], ["Bi", "3b", 0, 0, 0.5], ["Ni", "6c", 0, 0, 0.3103], ["O", "18f", 0.0085, 0.3006, 0.4083]]}}, "ground_state": {"method": "r²SCAN+U", "program": "dft", "energy_above_hull_meV_per_atom": 28, "magnetic_order": "ferrimagnetic"}, "notes_on_the_results": {"notes": ["Those differ slightly, which adds to the error of any difference between the runs, and can by itself fail a check.", "The path has a hump, 46% of the way from the crystal to the reference. It may be far smaller or absent on a better path, and another route could be easier. Without the hump, the barrier would be the reference's own height.", "The path has a gap at every point that was calculated.", "Another reference, in space group R32, lies 126 meV per atom above the crystal. It gives no polarisation, since it came out with no gap, or one under 0.15 eV, which in a magnet may be a failing of the calculation.", "The search went on to far references, which take a large shear, or a shift of over 1.2 Å for some atom or 0.56 Å as a root mean square, but any that DFT was given couldn't be relaxed, or changed too far as it relaxed.", "The remaining notes are on the crystal's structure and ground state.", "Its opposed Ni moments are equal, as in an antiferromagnet, and it counts as ferrimagnetic only because no symmetry relates their sites."]}, "run_times": {"this_property": ["r²SCAN+U relaxation, 3 runs (10 atoms, spin-polarised): from 11 s (108 k-points, 7 steps) to 24 s (98 k-points, 10 steps) on 16 vCPUs (AMD EPYC), summing to 54 s.", "r²SCAN+U relaxation (10 atoms, 108 k-points, spin-polarised, 8 steps): 50 s on 4 vCPUs (AMD EPYC).", "r²SCAN+U single point, 3 runs (10 atoms, spin-polarised): from 14 s (7×7×7 k-mesh) to 21 s (1,024 k-points) on 16 vCPUs (AMD EPYC), summing to 49 s.", "r²SCAN+U single point with band energies, 3 runs (10 atoms, 7×7×7 k-mesh, spin-polarised): from 11 s (bands at 19 k-points) to 16 s (bands at 89 k-points) on 16 vCPUs (AMD EPYC), summing to 40 s.", "r²SCAN+U single point with Berry-phase polarisation, 12 runs (10 atoms, 6×6×6 k-mesh, spin-polarised): 25 to 35 s each on 4 vCPUs (AMD EPYC), summing to 6.0 min.", "The learned potential PET-OMat, screening of polarisation-switching paths (10 atoms, 6 paths): 30 s on 4 vCPUs (AMD EPYC).", "r²SCAN+U relaxation, with its SCF unconverged (10 atoms, 7×7×7 k-mesh, spin-polarised, 14 steps): 5.5 min on 16 vCPUs (AMD EPYC).", "r²SCAN+U relaxation (10 atoms, 7×7×7 k-mesh, spin-polarised, 29 steps): 11 min on 16 vCPUs (AMD EPYC).", "Together these used 5.6 vCPU-hours."]}}